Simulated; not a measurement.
{"formula": "Y2HfN3", "space_group": "Immm", "property": "electric field gradients and quadrupole couplings", "method": {"name": "r²SCAN", "program": "dft", "known_error": "In our tests on 74 crystals, 83 quadrupole couplings of various elements lay typically 10% from the measured ones, and within 25% four times in five, though small ones can be far off."}, "notes": ["The gradients are for atoms at rest. Vzz is the tensor's principal value of largest size. A coupling is the size of eQVzz/h, for the isotope's tabulated quadrupole moment Q (Stone, IAEA, INDC(NDS)-0833, 2021). A site's number counts its element's sites in the structure's order.", "Spin–orbit coupling is left out, which can move the gradients at and beside Hf. In our tests it moved some heavy elements' by next to nothing, and Bi's in Bi₂Se₃ by over half."], "caution": "Some of these results are doubtful; see the notes after them.", "structure": {"cell": {"a": 3.338, "b": 4.76, "c": 10.132}, "sites": [["Y", "4i", 0, 0, 0.3331], ["Hf", "2a", 0, 0, 0], ["N", "2d", 0.5, 0, 0.5], ["N", "4j", 0.5, 0, 0.152]], "relaxed_in": "r²SCAN", "starting_structure": "a calculated one, made by putting other elements into a structure from the Materials Project or the Crystallography Open Database and relaxing it with the learned potential PET-OMat"}, "values": {"sites": {"Y": {"Vzz_1e21_V_per_m2": -2.67, "asymmetry": 0.85}, "Hf": {"Vzz_1e21_V_per_m2": 17.8, "asymmetry": 0.25, "isotope": "177Hf", "quadrupole_coupling_size_MHz": 1452, "highest_NQR_line_MHz": 309}, "N1": {"Vzz_1e21_V_per_m2": 2.19, "asymmetry": 0.46, "Vzz_axis": "along b (towards a neighbouring Hf)", "isotope": "14N", "quadrupole_coupling_size_MHz": 1.08, "highest_NQR_line_MHz": 0.936}, "N2": {"Vzz_1e21_V_per_m2": 0.7, "asymmetry": 0.89, "Vzz_axis": "along a", "isotope": "14N", "quadrupole_coupling_size_MHz": 0.344, "highest_NQR_line_MHz": 0.334}}}, "ground_state": {"method": "r²SCAN", "program": "dft", "energy_above_hull_meV_per_atom": 22, "magnetic_order": "none"}, "notes_on_the_results": {"notes": ["By Löwdin's projections, N1's p orbital along the axis of Vzz holds 1.39 electrons, and the two across it 1.44 each on average; N2's p orbital along the axis of Vzz holds 1.41 electrons, and the two across it 1.43 each on average. These counts move charge from anions to cations, so they compare only between sites with like neighbours, and to about 0.03 electron. In our tests an imbalance of under 0.2 electron followed the gradient poorly.", "At Y and Hf, a coarser mesh of k-points may change the gradient by up to a quarter, or by 0.04 × 10²¹ V/m² where it is small.", "Where the asymmetry is near 1, Vzz's sign and axis say little.", "The remaining notes are on the crystal's structure and ground state.", "Another structure of this formula, one from OQMD in space group P-3m1, lies 13 meV per atom below the crystal."]}, "run_times": {"this_property": ["r²SCAN single point with electric field gradients, 2 runs (6 atoms): 8 s (2,560 k-points) and 12 s (4,608 k-points) on 16 vCPUs (AMD EPYC).", "r²SCAN single point (6 atoms, 1,125 k-points): 12 s on 4 vCPUs (AMD EPYC).", "Together these used 6.1 vCPU-minutes."]}}